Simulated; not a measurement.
{"formula": "YAg3Ga", "space_group": "Pmmn", "property": "plasma frequency and Fermi velocity", "method": {"name": "r²SCAN", "program": "The DFT code and BoltzTraP2 26.3.1", "known_error": "In our tests on 28 metals, its plasma frequencies missed the measured ones by 13% in the median and were mostly too high, most of all in the magnets Fe and FeSn, at 1.7 and 2.6 times the measured."}, "notes": ["BoltzTraP2 interpolated the bands from 1200 irreducible k-points. The sums over the Fermi surface are at 300 K, without spin–orbit coupling. The plasma frequency is Drude's, unscreened. All electrons are taken to have one mean free path λ, which isn't calculated. Correlations that make electrons heavier are left out."], "values": {"plasma_frequency_eV": 4.63, "rms_fermi_velocity_1e5_m_per_s": 6.59, "resistivity_times_mean_free_path_1e-16_ohm_m2": 16.4, "lowest_plasma_frequency_eV": 4.38, "highest_plasma_frequency_eV": 4.88, "resistivity_times_mean_free_path_along_best_axis_1e-16_ohm_m2": 14.7, "resistivity_times_mean_free_path_along_worst_axis_1e-16_ohm_m2": 18.2}, "structure": {"origin_choice": 2, "cell": {"a": 4.772, "b": 6.481, "c": 6.336}, "sites": [["Y", "2a", 0.25, 0.25, 0.2458], ["Ag", "2b", 0.25, 0.75, 0.0525], ["Ag", "4e", 0.25, 0.0445, 0.7313], ["Ga", "2b", 0.25, 0.75, 0.4439]], "relaxed_in": "r²SCAN", "starting_structure": "a calculated one from the Alexandria database"}, "ground_state": {"method": "r²SCAN", "program": "dft", "energy_above_hull_meV_per_atom": 99, "magnetic_order": "none"}, "notes_on_the_results": {"notes": ["The plasma frequency is 4.88 eV along a, 4.63 along b and 4.38 along c, with a root mean square of 4.63. On their own k-mesh, these sums have 0.37 states per eV and atom at the Fermi level.", "The resistivity times λ is 14.7 × 10⁻¹⁶ Ω m² along a, 16.6 along b and 18.2 along c, with a harmonic mean of 16.4."]}, "run_times": {"this_property": ["r²SCAN single point with band energies, 8 runs (10 atoms, 240 k-points): from 11 s (bands at 72 k-points) to 34 s (bands at 463 k-points) on 16 vCPUs, summing to 2.2 min.", "BoltzTraP2, band interpolation and Boltzmann transport, 4 runs (10 atoms, 6 bands): from 11 s (72 irreducible k-points) to 19 s (1,200 irreducible k-points) on 4 vCPUs (AMD EPYC), summing to 55 s.", "Together these used 38 vCPU-minutes."]}}